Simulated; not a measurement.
{"formula": "SrCaCdAsP", "space_group": "Cmc2_1", "property": "electric field gradients and quadrupole couplings", "method": {"name": "r²SCAN+rVV10", "program": "dft", "known_error": "In our tests on 74 crystals, 83 quadrupole couplings of various elements lay typically 10% from the measured ones, and within 25% four times in five, though small ones can be far off."}, "notes": ["The gradients are for atoms at rest. Vzz is the tensor's principal value of largest size. A coupling is the size of eQVzz/h, for the isotope's tabulated quadrupole moment Q (Stone, IAEA, INDC(NDS)-0833, 2021).", "The remaining notes are on the crystal's structure and ground state.", "The gap in r²SCAN+rVV10 is typically 20 to 30% too narrow, by our tests."], "structure": {"cell": {"a": 4.319, "b": 17.056, "c": 6.889}, "sites": [["Sr", "4a", 0, 0.1953, 0], ["Ca", "4a", 0, 0.0265, 0.3056], ["Cd", "4a", 0, 0.4032, 0.1415], ["As", "4a", 0, 0.1739, 0.5233], ["P", "4a", 0, 0.4427, 0.5174]], "relaxed_in": "r²SCAN+rVV10", "starting_structure": "a calculated one from the Open Quantum Materials Database"}, "values": {"sites": {"Sr": {"Vzz_1e21_V_per_m2": 3.22, "asymmetry": 0.21, "isotope": "87Sr", "quadrupole_coupling_size_MHz": 23.7, "highest_NQR_line_MHz": 3.94}, "Ca": {"Vzz_1e21_V_per_m2": 1.49, "asymmetry": 0.42, "isotope": "43Ca", "quadrupole_coupling_size_MHz": 1.47, "highest_NQR_line_MHz": 0.31}, "Cd": {"Vzz_1e21_V_per_m2": 6.57, "asymmetry": 0.24}, "As": {"Vzz_1e21_V_per_m2": -11.1, "asymmetry": 0.02, "Vzz_axis": "at 83° to its shortest bond (to Cd)", "isotope": "75As", "quadrupole_coupling_size_MHz": 83.7, "highest_NQR_line_MHz": 41.9}, "P": {"Vzz_1e21_V_per_m2": 4.96, "asymmetry": 0.44}}}, "ground_state": {"method": "r²SCAN+rVV10", "program": "dft", "energy_above_hull_meV_per_atom": 1, "magnetic_order": "none"}, "notes_on_the_results": {"notes": ["Among the atoms of As, Vzz lies along 2 different directions.", "By Löwdin's projections, As's p orbital along the axis of Vzz holds 1.50 electrons, and the two across it 1.40 each on average. These counts move charge from anions to cations, so they compare only between sites with like neighbours, and to about 0.03 electron. In our tests an imbalance of under 0.2 electron followed the gradient poorly."]}, "run_times": {"this_property": ["r²SCAN+rVV10 single point with electric field gradients (10 atoms, 162 k-points): 26 s on 4 vCPUs (AMD EPYC).", "r²SCAN+rVV10 single point (10 atoms, 162 k-points): 28 s on 4 vCPUs (AMD EPYC).", "Together these used 3.6 vCPU-minutes."]}}